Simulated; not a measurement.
{"formula": "Na2Te4O9", "space_group": "P-1", "property": "infrared spectrum", "method": {"name": "r²SCAN, from the harmonic vibrations at Γ and the Born charges", "program": "dft", "known_error": "In our tests of r²SCAN on 200 measured infrared and Raman lines of 41 crystals, half of the frequencies were within 1.6% and nine in ten within 7%, soft ones worst, but no intensity was compared with a measurement."}, "notes": ["By symmetry, the optical modes are 45Ag, seen in Raman spectra alone; and 42Au, seen in infrared spectra alone.", "Only a few kinds of bond are examined in naming a mode's motion, so it may also stretch others.", "The lines are at their harmonic, transverse frequencies. Stability away from Γ wasn't calculated. Intensities are areas, averaged over directions and for a mole of the formula as it's written. A relative one has the largest as 100, and is null where symmetry forbids the line. Only the main shares of the kinetic energy are given.", "The values leave out spin–orbit coupling.", "The remaining notes are on the crystal's structure and ground state.", "The gap in r²SCAN is typically 20 to 30% too narrow, by our tests."], "values": {"infrared_active_lines": 42, "strongest_line_cm-1": 603, "its_intensity_km_per_mol": 1414, "total_intensity_km_per_mol": 11039, "highest_polar_longitudinal_frequency_cm-1": 819, "lines": [{"frequency_cm-1": 36, "symmetry": "Ag", "relative_intensity": null, "raman_active": true, "kinetic_energy": "Te 76%, O 21%"}, {"frequency_cm-1": 44, "symmetry": "Ag", "relative_intensity": null, "raman_active": true, "kinetic_energy": "Te 79%, O 18%"}, {"frequency_cm-1": 53, "symmetry": "Au", "relative_intensity": 2, "raman_active": false, "kinetic_energy": "Te 75%, O 20%"}, {"frequency_cm-1": 56, "symmetry": "Ag", "relative_intensity": null, "raman_active": true, "kinetic_energy": "Te 72%, O 23%"}, {"frequency_cm-1": 61, "symmetry": "Au", "relative_intensity": 12, "raman_active": false, "kinetic_energy": "Te 71%, O 19%"}, {"frequency_cm-1": 66, "symmetry": "Ag", "relative_intensity": null, "raman_active": true, "kinetic_energy": "Te 81%"}, {"frequency_cm-1": 81, "symmetry": "Ag", "relative_intensity": null, "raman_active": true, "kinetic_energy": "Te 64%, O 32%"}, {"frequency_cm-1": 83, "symmetry": "Au", "relative_intensity": 2, "raman_active": false, "kinetic_energy": "Te 52%, O 30%, Na 18%"}, {"frequency_cm-1": 88, "symmetry": "Au", "relative_intensity": 3, "raman_active": false, "kinetic_energy": "Te 38%, O 34%, Na 28%"}, {"frequency_cm-1": 94, "symmetry": "Au", "relative_intensity": 1, "raman_active": false, "kinetic_energy": "Te 61%, Na 20%, O 19%"}, {"frequency_cm-1": 100, "symmetry": "Ag", "relative_intensity": null, "raman_active": true, "kinetic_energy": "Te 40%, O 34%, Na 26%"}, {"frequency_cm-1": 106, "symmetry": "Ag", "relative_intensity": null, "raman_active": true, "kinetic_energy": "Te 53%, O 27%, Na 19%"}, {"frequency_cm-1": 108, "symmetry": "Au", "relative_intensity": 4, "raman_active": false, "kinetic_energy": "Te 57%, O 25%, Na 18%"}, {"frequency_cm-1": 109, "symmetry": "Ag", "relative_intensity": null, "raman_active": true, "kinetic_energy": "Te 70%, O 15%"}, {"frequency_cm-1": 110, "symmetry": "Au", "relative_intensity": 3, "raman_active": false, "kinetic_energy": "O 60%, Te 34%"}, {"frequency_cm-1": 118, "symmetry": "Ag", "relative_intensity": null, "raman_active": true, "kinetic_energy": "Te 47%, O 29%, Na 23%"}, {"frequency_cm-1": 126, "symmetry": "Au", "relative_intensity": 2, "raman_active": false, "kinetic_energy": "Te 41%, Na 34%, O 25%"}, {"frequency_cm-1": 132, "symmetry": "Ag", "relative_intensity": null, "raman_active": true, "kinetic_energy": "Na 37%, Te 36%, O 27%"}, {"frequency_cm-1": 137, "symmetry": "Au", "relative_intensity": 14, "raman_active": false, "kinetic_energy": "Te 44%, O 33%, Na 23%"}, {"frequency_cm-1": 140, "symmetry": "Ag", "relative_intensity": null, "raman_active": true, "kinetic_energy": "Te 46%, O 40%"}, {"frequency_cm-1": 141, "symmetry": "Au", "relative_intensity": 3, "raman_active": false, "kinetic_energy": "O 41%, Na 37%, Te 23%"}, {"frequency_cm-1": 151, "symmetry": "Ag", "relative_intensity": null, "raman_active": true, "kinetic_energy": "O 40%, Te 38%, Na 22%"}, {"frequency_cm-1": 152, "symmetry": "Au", "relative_intensity": 0, "raman_active": false, "kinetic_energy": "Te 38%, Na 33%, O 29%"}, {"frequency_cm-1": 161, "symmetry": "Ag", "relative_intensity": null, "raman_active": true, "kinetic_energy": "Na 50%, O 29%, Te 21%"}, {"frequency_cm-1": 162, "symmetry": "Ag", "relative_intensity": null, "raman_active": true, "kinetic_energy": "O 57%, Te 40%"}, {"frequency_cm-1": 164, "symmetry": "Au", "relative_intensity": 13, "raman_active": false, "kinetic_energy": "Te 50%, O 34%, Na 16%"}, {"frequency_cm-1": 166, "symmetry": "Au", "relative_intensity": 5, "raman_active": false, "kinetic_energy": "O 44%, Na 35%, Te 21%"}, {"frequency_cm-1": 176, "symmetry": "Ag", "relative_intensity": null, "raman_active": true, "kinetic_energy": "Te 62%, O 23%, Na 15%"}, {"frequency_cm-1": 178, "symmetry": "Au", "relative_intensity": 2, "raman_active": false, "kinetic_energy": "Te 52%, O 39%"}, {"frequency_cm-1": 180, "symmetry": "Ag", "relative_intensity": null, "raman_active": true, "kinetic_energy": "Na 55%, O 31%"}, {"frequency_cm-1": 190, "symmetry": "Au", "relative_intensity": 5, "raman_active": false, "kinetic_energy": "Na 59%, Te 22%, O 19%"}, {"frequency_cm-1": 193, "symmetry": "Ag", "relative_intensity": null, "raman_active": true, "kinetic_energy": "O 45%, Na 30%, Te 24%"}, {"frequency_cm-1": 199, "symmetry": "Au", "relative_intensity": 7, "raman_active": false, "kinetic_energy": "O 57%, Te 38%"}, {"frequency_cm-1": 204, "symmetry": "Au", "relative_intensity": 7, "raman_active": false, "kinetic_energy": "O 63%, Na 25%"}, {"frequency_cm-1": 208, "symmetry": "Ag", "relative_intensity": null, "raman_active": true, "kinetic_energy": "O 45%, Na 40%, Te 15%"}, {"frequency_cm-1": 217, "symmetry": "Ag", "relative_intensity": null, "raman_active": true, "kinetic_energy": "O 51%, Te 36%"}, {"frequency_cm-1": 220, "symmetry": "Ag", "relative_intensity": null, "raman_active": true, "kinetic_energy": "O 40%, Na 39%, Te 22%"}, {"frequency_cm-1": 227, "symmetry": "Au", "relative_intensity": 74, "raman_active": false, "kinetic_energy": "O 62%, Te 20%, Na 19%"}, {"frequency_cm-1": 233, "symmetry": "Au", "relative_intensity": 17, "raman_active": false, "kinetic_energy": "O 46%, Na 43%"}, {"frequency_cm-1": 238, "symmetry": "Au", "relative_intensity": 50, "raman_active": false, "kinetic_energy": "O 53%, Na 31%, Te 17%"}, {"frequency_cm-1": 238, "symmetry": "Ag", "relative_intensity": null, "raman_active": true, "kinetic_energy": "Na 56%, O 27%, Te 18%"}, {"frequency_cm-1": 244, "symmetry": "Ag", "relative_intensity": null, "raman_active": true, "kinetic_energy": "O 58%, Na 33%"}, {"frequency_cm-1": 247, "symmetry": "Ag", "relative_intensity": null, "raman_active": true, "kinetic_energy": "Na 54%, O 26%, Te 20%"}, {"frequency_cm-1": 254, "symmetry": "Au", "relative_intensity": 4, "raman_active": false, "kinetic_energy": "Na 60%, O 31%"}, {"frequency_cm-1": 255, "symmetry": "Ag", "relative_intensity": null, "raman_active": true, "kinetic_energy": "O 52%, Te 40%"}, {"frequency_cm-1": 259, "symmetry": "Au", "relative_intensity": 74, "raman_active": false, "kinetic_energy": "O 70%, Te 15%"}, {"frequency_cm-1": 273, "symmetry": "Ag", "relative_intensity": null, "raman_active": true, "kinetic_energy": "O 84%"}, {"frequency_cm-1": 279, "symmetry": "Au", "relative_intensity": 15, "raman_active": false, "kinetic_energy": "O 87%"}, {"frequency_cm-1": 281, "symmetry": "Ag", "relative_intensity": null, "raman_active": true, "kinetic_energy": "O 87%"}, {"frequency_cm-1": 292, "symmetry": "Ag", "relative_intensity": null, "raman_active": true, "kinetic_energy": "O 81%, Te 17%"}, {"frequency_cm-1": 296, "symmetry": "Au", "relative_intensity": 4, "raman_active": false, "kinetic_energy": "O 80%"}, {"frequency_cm-1": 310, "symmetry": "Au", "relative_intensity": 6, "raman_active": false, "kinetic_energy": "O 95%"}, {"frequency_cm-1": 314, "symmetry": "Ag", "relative_intensity": null, "raman_active": true, "kinetic_energy": "O 88%"}, {"frequency_cm-1": 343, "symmetry": "Ag", "relative_intensity": null, "raman_active": true, "kinetic_energy": "O 89%"}, {"frequency_cm-1": 345, "symmetry": "Au", "relative_intensity": 3, "raman_active": false, "kinetic_energy": "O 83%"}, {"frequency_cm-1": 352, "symmetry": "Au", "relative_intensity": 9, "raman_active": false, "kinetic_energy": "O 78%, Te 20%"}, {"frequency_cm-1": 356, "symmetry": "Ag", "relative_intensity": null, "raman_active": true, "kinetic_energy": "O 91%"}, {"frequency_cm-1": 358, "symmetry": "Au", "relative_intensity": 15, "raman_active": false, "kinetic_energy": "O 92%"}, {"frequency_cm-1": 369, "symmetry": "Ag", "relative_intensity": null, "raman_active": true, "kinetic_energy": "O 93%"}, {"frequency_cm-1": 374, "symmetry": "Au", "relative_intensity": 71, "raman_active": false, "kinetic_energy": "O 75%, Te 23%"}, {"frequency_cm-1": 390, "symmetry": "Ag", "relative_intensity": null, "raman_active": true, "kinetic_energy": "O 83%, Te 17%"}, {"frequency_cm-1": 398, "symmetry": "Au", "relative_intensity": 6, "raman_active": false, "kinetic_energy": "O 90%"}, {"frequency_cm-1": 414, "symmetry": "Ag", "relative_intensity": null, "raman_active": true, "kinetic_energy": "O 94%"}, {"frequency_cm-1": 437, "symmetry": "Au", "relative_intensity": 4, "raman_active": false, "kinetic_energy": "O 94%"}, {"frequency_cm-1": 438, "symmetry": "Ag", "relative_intensity": null, "raman_active": true, "kinetic_energy": "O 86%"}, {"frequency_cm-1": 454, "symmetry": "Au", "relative_intensity": 4, "raman_active": false, "kinetic_energy": "O 95%"}, {"frequency_cm-1": 456, "symmetry": "Ag", "relative_intensity": null, "raman_active": true, "kinetic_energy": "O 91%"}, {"frequency_cm-1": 458, "symmetry": "Au", "relative_intensity": 5, "raman_active": false, "kinetic_energy": "O 95%", "motion": "stretches Te–O"}, {"frequency_cm-1": 460, "symmetry": "Ag", "relative_intensity": null, "raman_active": true, "kinetic_energy": "O 98%", "motion": "stretches Te–O"}, {"frequency_cm-1": 503, "symmetry": "Ag", "relative_intensity": null, "raman_active": true, "kinetic_energy": "O 95%", "motion": "stretches Te–O"}, {"frequency_cm-1": 551, "symmetry": "Au", "relative_intensity": 79, "raman_active": false, "kinetic_energy": "O 91%", "motion": "stretches Te–O"}, {"frequency_cm-1": 559, "symmetry": "Ag", "relative_intensity": null, "raman_active": true, "kinetic_energy": "O 91%", "motion": "stretches Te–O"}, {"frequency_cm-1": 569, "symmetry": "Au", "relative_intensity": 3, "raman_active": false, "kinetic_energy": "O 91%", "motion": "stretches Te–O"}, {"frequency_cm-1": 603, "symmetry": "Au", "relative_intensity": 100, "raman_active": false, "kinetic_energy": "O 93%", "motion": "stretches Te–O"}, {"frequency_cm-1": 616, "symmetry": "Au", "relative_intensity": 27, "raman_active": false, "kinetic_energy": "O 91%", "motion": "stretches Te–O"}, {"frequency_cm-1": 621, "symmetry": "Ag", "relative_intensity": null, "raman_active": true, "kinetic_energy": "O 92%", "motion": "stretches Te–O"}, {"frequency_cm-1": 640, "symmetry": "Ag", "relative_intensity": null, "raman_active": true, "kinetic_energy": "O 96%", "motion": "stretches Te–O"}, {"frequency_cm-1": 670, "symmetry": "Au", "relative_intensity": 53, "raman_active": false, "kinetic_energy": "O 90%", "motion": "stretches Te–O"}, {"frequency_cm-1": 675, "symmetry": "Ag", "relative_intensity": null, "raman_active": true, "kinetic_energy": "O 90%", "motion": "stretches Te–O"}, {"frequency_cm-1": 691, "symmetry": "Ag", "relative_intensity": null, "raman_active": true, "kinetic_energy": "O 94%", "motion": "stretches Te–O"}, {"frequency_cm-1": 703, "symmetry": "Au", "relative_intensity": 18, "raman_active": false, "kinetic_energy": "O 92%", "motion": "stretches Te–O"}, {"frequency_cm-1": 729, "symmetry": "Au", "relative_intensity": 24, "raman_active": false, "kinetic_energy": "O 93%", "motion": "stretches Te–O"}, {"frequency_cm-1": 742, "symmetry": "Ag", "relative_intensity": null, "raman_active": true, "kinetic_energy": "O 93%", "motion": "stretches Te–O"}, {"frequency_cm-1": 779, "symmetry": "Au", "relative_intensity": 19, "raman_active": false, "kinetic_energy": "O 90%", "motion": "stretches Te–O"}, {"frequency_cm-1": 794, "symmetry": "Ag", "relative_intensity": null, "raman_active": true, "kinetic_energy": "O 90%", "motion": "stretches Te–O"}, {"frequency_cm-1": 808, "symmetry": "Au", "relative_intensity": 11, "raman_active": false, "kinetic_energy": "O 90%", "motion": "stretches Te–O"}, {"frequency_cm-1": 820, "symmetry": "Ag", "relative_intensity": null, "raman_active": true, "kinetic_energy": "O 90%", "motion": "stretches Te–O"}]}, "structure": {"cell": {"a": 6.901, "b": 7.389, "c": 10.528, "alpha": 109.88, "beta": 90.44, "gamma": 110.11}, "sites": [["Na", "2i", 0.0194, 0.3221, 0.3641], ["Na", "2i", 0.477, 0.7187, 0.4877], ["Te", "2i", 0.0133, 0.7864, 0.9912], ["Te", "2i", 0.0276, 0.8276, 0.3317], ["Te", "2i", 0.4572, 0.1326, 0.7841], ["Te", "2i", 0.4788, 0.2946, 0.1955], ["O", "2i", 0.0342, 0.3386, 0.8589], ["O", "2i", 0.0366, 0.3743, 0.5963], ["O", "2i", 0.0598, 0.996, 0.8845], ["O", "2i", 0.2815, 0.3588, 0.0927], ["O", "2i", 0.2846, 0.1861, 0.6665], ["O", "2i", 0.3322, 1.0007, 0.1135], ["O", "2i", 0.3387, 0.8311, 0.3343], ["O", "2i", 0.3388, 0.842, 0.7001], ["O", "2i", 0.3638, 0.3593, 0.3534]], "relaxed_in": "r²SCAN", "starting_structure": "a calculated one from the Materials Project"}, "ground_state": {"method": "r²SCAN", "program": "dft", "energy_above_hull_meV_per_atom": 0, "magnetic_order": "none"}, "notes_on_the_results": {"notes": ["The Born charges, as means over directions and each element's atoms, are 1.23 for Na, 3.86 for Te and −1.99 for O. A line's dipole needn't follow from the mean Born charges, since their principal values run from 0.91 to 1.63 for Na, from 1.88 to 6.78 for Te and from −5.08 to −0.77 for O."]}, "run_times": {"this_property": ["r²SCAN DFPT Γ-point phonons, permittivity and Born charges with their ground state (30 atoms, 24 k-points, further k-points of its own for the field's response): 2.5 min on 16 vCPUs (Intel Xeon)."]}}